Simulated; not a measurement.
{"formula": "MgV6O14(OH)2·2H2O", "space_group": "P1", "property": "orbital make-up of the electronic states", "method": {"name": "r²SCAN+U (U = 1 eV on V), with Löwdin's projections of the states", "program": "our DFT code", "known_error": "In our tests on eleven compounds of Cr to Ni, VASP's U, which acts on other orbitals than our DFT code's, gave the d states 1 to 9 points more of the valence edge, in one made the lowest empty state another band's, and moved the d states' centre up by up to 0.4 eV and the anion's p down by up to 0.6 in the five where those were compared, while another choice of orbitals often changes a share by 10 to 60% of itself."}, "notes": ["Our DFT code projects the states on free atoms' orbitals, made orthogonal by Löwdin's method, and our own script averages over energy, so counts and shares are approximate.", "A shell's centre is the mean energy of the middle 80% of its filled states, over all its element's atoms, and its marks are the means around their 10% and 90% points. Its count includes its share of the bonds, so a formally empty shell has one too.", "What a shell has below the lowest energy that is counted, as in the 2s bands of N, O and F, is left out, so its count can be short.", "Energies are from the valence-band top, and states are counted down to −12 eV. A shell may have gaps between its marks, so its centre is a mean and needn't be a level. Weight in a distant band can pull a mark far out, and the centre too.", "The U lowers the filled states of the shell that it acts on and raises the empty ones, so these figures depend on its size.", "The shares of the highest filled and the lowest empty state are means over any states that are degenerate with them. Those within 0.3 eV can differ, since a flatter band nearby can outweigh that state.", "The rest of the states lies in shells that aren't named, such as most elements' outer s, or in no orbital, as between the atoms. Most metals' empty p shells aren't projected on, so their neighbours' counts and shares take in part of that weight.", "The remaining notes are on the crystal's structure and ground state.", "r²SCAN+U can choose the wrong magnetic order, or give one to a crystal that really has none.", "A U can give moments to a compound with one d electron that really has none, as it does the metal SrVO₃, and VO₂, whose ions really pair."], "caution": "The crystal's structure or ground state is in some doubt; see the notes after the results.", "structure": {"cell": {"a": 5.208, "b": 8.298, "c": 9.029, "alpha": 99.29, "beta": 92.4, "gamma": 113.97}, "sites": [["Mg", "1a", -0.1889, -0.0328, -0.0623], ["V", "1a", 0.0132, 0.2975, 0.6676], ["V", "1a", 0.2732, 0.4029, 0.1721], ["V", "1a", 0.4186, 0.1816, 0.4464], ["V", "1a", 0.4463, 0.1977, 0.8431], ["V", "1a", 0.8701, 0.5286, 0.3986], ["V", "1a", 0.8711, 0.552, 0.9996], ["O", "1a", 0.0877, 0.1405, 0.7966], ["O", "1a", 0.0123, 0.2103, 0.1057], ["O", "1a", 0.0992, 0.1603, 0.5008], ["O", "1a", 0.1939, 0.5671, 0.0646], ["O", "1a", 0.176, 0.5295, 0.3404], ["O", "1a", 0.3106, 0.4696, 0.7135], ["O", "1a", 0.4699, 0.0388, 0.9161], ["O", "1a", 0.3736, 0.0024, 0.3301], ["O", "1a", 0.4948, 0.3509, 0.3199], ["O", "1a", 0.5054, 0.3742, 1.0097], ["O", "1a", 0.5251, 0.1028, 0.637], ["O", "1a", 0.6229, 0.8169, 0.7187], ["O", "1a", 0.6402, 0.8813, 0.1268], ["O", "1a", 0.7773, 0.6194, 0.2131], ["O", "1a", 0.796, 0.358, 0.5221], ["O", "1a", 0.8039, 0.3791, 0.8248], ["O", "1a", 0.9321, 0.7108, 0.5168], ["O", "1a", 0.9106, 0.7382, 0.9479], ["H", "1a", 0.4704, 0.7667, 0.1039], ["H", "1a", 0.4743, 0.9742, 0.6269], ["H", "1a", 0.5833, 0.9578, 0.1995], ["H", "1a", 0.4884, 0.6924, 0.7178], ["H", "1a", 0.7549, 0.8003, 0.6498], ["H", "1a", 0.8286, 0.7482, 0.2349]], "relaxed_in": "r²SCAN+U (U = 1 eV on V)", "starting_structure": "a calculated one from the Alexandria database"}, "values": {"filled_shells": {"V 3d": {"electrons_per_atom": 2.9, "centre_eV": -4.44, "lower_mark_eV": -6.1, "upper_mark_eV": -1.5}, "O 2p": {"electrons_per_atom": 4.8, "centre_eV": -4.07, "lower_mark_eV": -6.7, "upper_mark_eV": -2.3}, "H 1s": {"electrons_per_atom": 0.3, "centre_eV": -7.88, "lower_mark_eV": -8.5, "upper_mark_eV": -5.3}}, "shares_within_0.3_eV_of_the_valence_band_top_percent": {"V 3d": 79, "O 2p": 20, "the rest": 1}, "shares_within_0.3_eV_of_the_conduction_band_bottom_percent": {"V 3d": 79, "O 2p": 18, "the rest": 3}, "shares_of_the_highest_filled_state_percent": {"V 3d": 79, "O 2p": 20, "the rest": 1}, "shares_of_the_lowest_empty_state_percent": {"V 3d": 77, "O 2p": 20, "the rest": 3}}, "ground_state": {"method": "r²SCAN+U", "program": "our DFT code", "energy_above_hull_meV_per_atom": 27, "magnetic_order": "ferrimagnetic"}, "notes_on_the_results": {"notes": ["The remaining notes are on the crystal's structure and ground state.", "The crystal's relaxation moved far from the starting structure.", "Its opposed V moments are equal, as in an antiferromagnet, and it counts as ferrimagnetic only because no symmetry relates their sites.", "The electrons with a U may settle in several states, and this is the lowest that a search found in this cell."]}, "run_times": {"this_property": ["Our DFT code, r²SCAN+U single point with density of states (31 atoms, 60 k-points, 616-point k-mesh for the density of states, spin-polarised): 11 min on 16 vCPUs (Intel Xeon)."]}}